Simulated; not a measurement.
{"formula": "LiVTe2", "space_group": "C2/m", "property": "relaxed structure and formation energy", "method": {"name": "r²SCAN", "program": "dft", "known_error": "On magnetic metals in our tests, it missed measured formation enthalpies by 0.08 eV per atom and volumes by 2% on average. Its competing phases and elements may have used any of our builds. Put on one zero, their energies agreed within 0.13 meV per atom in nine of ten, but about one magnetic run in fifty ended in another state."}, "notes": ["A learned potential took the relaxation's first steps, and DFT finished it. No distortion of lower symmetry was looked for, except any that an order of spins or orbitals brings, so the crystal may be unstable against one.", "The values with spin–orbit coupling rest on a further run, with no atom moved and the spins started along c. All the others leave it out.", "The hull is built from a list of measured and predicted phases of these elements, in the same method. Most of those were relaxed by a learned potential and then loosely by DFT, which in a few left the potential's cell as it was.", "In our tests the cohesive energies of 22 transition metals missed by 0.4 eV per atom on average, and a compound carries its elements' errors in proportion.", "The states at the Fermi level are averaged over about 0.1 eV.", "The formation energy is relative to bcc Li, bcc V and trigonal Te.", "Our list of phases has no other structure of this formula, so none was compared.", "r²SCAN can give a metal moments that are too large, or that the real one lacks, and can choose the wrong order."], "structure": {"cell": {"a": 7.21, "b": 3.856, "c": 6.752, "beta": 90.08}, "sites": [["Li", "2a", 0, 0, 0], ["V", "2c", 0, 0, 0.5], ["Te", "4i", 0.3249, 0, 0.7311]], "relaxed_in": "r²SCAN", "before_relaxation": {"source": "a calculated one from the Alexandria database", "space_group": "P-3m1", "cell": {"a": 4.035, "c": 6.589}, "sites": [["Li", "1a", 0, 0, 0], ["V", "1b", 0, 0, 0.5], ["Te", "2d", "1/3", "2/3", 0.2681]]}}, "values": {"formation_energy_eV_per_atom": -0.787, "energy_above_hull_meV_per_atom": 23, "cohesive_energy_eV_per_atom": 3.48, "band_gap_eV": 0.0, "states_at_fermi_level_per_eV_per_atom": 0.31, "unenhanced_sommerfeld_coefficient_mJ_per_K2_per_mol_of_atoms": 0.73, "density_g_per_cm3": 5.54, "volume_Å3_per_atom": 23.47, "magnetic_order": "ferromagnetic", "kind_of_order_is_decided_in_this_method": true, "net_moment_μB_per_formula_unit": 2.05, "formation_energy_with_spin_orbit_eV_per_atom": -0.784, "band_gap_with_spin_orbit_eV": 0.0, "states_at_fermi_level_with_spin_orbit_per_eV_per_atom": 0.3, "dimensions_of_bonding": 3, "is_polar": false, "nearest_neighbours_Å": {"V–Te": 2.78, "Li–Te": 2.93}, "neighbours": {"Li": "6 Te (4 at 2.93 and 2 at 2.97 Å) [LiTe₆ octahedron, angles 82 to 98°]", "V": "6 Te (4 at 2.78 and 2 at 2.81 Å) [VTe₆ octahedron, angles 86 to 94°]", "Te": "3 V (2 at 2.78 and 1 at 2.81 Å) and 3 Li (2 at 2.93 and 1 at 2.97 Å)"}, "shortest_distances_of_other_pairs_Å": {"Li–V": 3.38, "Li–Li": 3.86, "V–V": 3.86}, "lowest_mixture_of_other_formulas": [{"formula": "V3Te4", "space_group": "C2/m", "share_of_atoms": 0.438, "formation_energy_eV_per_atom": -0.595, "structure_is_from": "the Materials Project"}, {"formula": "Li2Te", "space_group": "Fm-3m", "share_of_atoms": 0.375, "formation_energy_eV_per_atom": -1.196, "structure_is_from": "the Materials Project"}, {"formula": "VTe2", "space_group": "Pa-3", "share_of_atoms": 0.188, "formation_energy_eV_per_atom": -0.54, "structure_is_by_analogy": true}], "energy_above_that_mixture_meV_per_atom": 23}, "notes_on_the_results": {"notes": ["The crystal's relaxation began in space group P-3m1 with 4 atoms in the primitive cell, and didn't keep that symmetry.", "Through its 6 Te, Li shares faces with 2 V, edges with 6 Li, and corners with 12 V. Through its 6 Te, V shares faces with 2 Li, edges with 6 V, and corners with 12 Li.", "The starting structure's symmetry leaves electrons in a partly filled degenerate level, so strains that split it were tried too, and led to this state."]}, "run_times": {"relaxation_and_ground_state": ["The learned potential PET-OMat, first guess at the structure, which DFT may not use (4 atoms): 6 s on 4 vCPUs (AMD EPYC).", "r²SCAN single point, 16 runs: from 4 s (4 atoms, 144 k-points, spin-polarised, light settings) to 22 s (8 atoms, 180 k-points, spin-polarised, light settings) on 4 vCPUs, summing to 2.8 min.", "r²SCAN single point, 10 runs (spin-polarised): from 7 s to 67 s (both of those: 16 atoms, 144 k-points, light settings) on 16 vCPUs (Intel Xeon), summing to 4.7 min.", "r²SCAN relaxation (4 atoms, 450 k-points, spin-polarised, 6 steps): 15 s on 4 vCPUs (Intel Xeon).", "r²SCAN relaxation, 5 runs (spin-polarised): from 29 s (4 atoms, 432 k-points, 7 steps) to 98 s (16 atoms, 108 k-points, 8 steps) on 16 vCPUs (Intel Xeon), summing to 4.3 min.", "r²SCAN single point with band energies (4 atoms, 2,160 k-points, bands at 600 k-points, spin-polarised): 35 s on 16 vCPUs (Intel Xeon).", "r²SCAN single point with density of states (4 atoms, 1,800 k-points, spin-polarised): 31 s on 16 vCPUs (Intel Xeon).", "r²SCAN+SOC single point with density of states (4 atoms, 1,800 k-points): 60 s on 16 vCPUs (Intel Xeon).", "Together these used 3.2 vCPU-hours."]}}